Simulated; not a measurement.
{"formula": "V6WGe", "space_group": "Amm2", "property": "electric field gradients and quadrupole couplings", "method": {"name": "r²SCAN", "program": "dft", "known_error": "In our tests on 74 crystals, 83 quadrupole couplings of various elements lay typically 10% from the measured ones, and within 25% four times in five, though small ones can be far off."}, "notes": ["The gradients are for atoms at rest. Vzz is the tensor's principal value of largest size. A coupling is the size of eQVzz/h, for the isotope's tabulated quadrupole moment Q (Stone, IAEA, INDC(NDS)-0833, 2021). A site's number counts its element's sites in the structure's order.", "Spin–orbit coupling is left out, which can move the gradients at and beside W. In our tests it moved some heavy elements' by next to nothing, and Bi's in Bi₂Se₃ by over half.", "We haven't compared a gradient at W with measurement, so the known error doesn't cover it."], "caution": "Some of these results are doubtful; see the notes after them.", "values": {"sites": {"V1": {"Vzz_1e21_V_per_m2": -2.61, "asymmetry": 0.44, "Vzz_axis": "along b", "isotope": "51V", "quadrupole_coupling_size_MHz": 3.28, "highest_NQR_line_MHz": 0.689}, "V2": {"Vzz_1e21_V_per_m2": 6.92, "asymmetry": 0.41, "Vzz_axis": "along b", "isotope": "51V", "quadrupole_coupling_size_MHz": 8.7, "highest_NQR_line_MHz": 1.83}, "V3": {"Vzz_1e21_V_per_m2": -2.59, "asymmetry": 0.69, "Vzz_axis": "at 81° to its shortest bond (to V)", "isotope": "51V", "quadrupole_coupling_size_MHz": 3.25, "highest_NQR_line_MHz": 0.662}, "V4": {"Vzz_1e21_V_per_m2": 3.98, "asymmetry": 0.34, "Vzz_axis": "towards a neighbouring Ge", "isotope": "51V", "quadrupole_coupling_size_MHz": 5.0, "highest_NQR_line_MHz": 1.06}, "W": {"Vzz_1e21_V_per_m2": -12.9, "asymmetry": 0.17}, "Ge": {"Vzz_1e21_V_per_m2": -2.78, "asymmetry": 0.3, "isotope": "73Ge", "quadrupole_coupling_size_MHz": 13.2, "highest_NQR_line_MHz": 2.18}}}, "structure": {"cell": {"a": 4.26, "b": 6.008, "c": 8.511}, "sites": [["V", "2a", 0, 0, 0], ["V", "2b", 0.5, 0, 0.2553], ["V", "4d", 0, 0.2333, 0.2562], ["V", "4e", 0.5, 0.2471, 0.0058], ["W", "2a", 0, 0, 0.5127], ["Ge", "2b", 0.5, 0, 0.7562]], "relaxed_in": "r²SCAN", "starting_structure": "a calculated one from the Alexandria database"}, "ground_state": {"method": "r²SCAN", "program": "dft", "energy_above_hull_meV_per_atom": 50, "magnetic_order": "none"}, "notes_on_the_results": {"notes": ["By Löwdin's projections, V1's d orbitals hold 4.00 electrons, and dxy + dx²−y² − (dxz + dyz)/2 − dz² is −0.08, with z along the axis of Vzz; V2's d orbitals hold 4.03 electrons, and dxy + dx²−y² − (dxz + dyz)/2 − dz² is +0.18, with z along the axis of Vzz; V4's d orbitals hold 4.02 electrons, and dxy + dx²−y² − (dxz + dyz)/2 − dz² is +0.17, with z along the axis of Vzz. These counts move charge from anions to cations, so they compare only between sites with like neighbours, and to about 0.03 electron. A positive imbalance makes Vzz more positive, but uneven p orbitals, which aren't counted, often outweigh it.", "At W and Ge, a coarser mesh of k-points may change the gradient by up to a quarter, or by 0.04 × 10²¹ V/m² where it is small."]}, "run_times": {"this_property": ["r²SCAN single point with electric field gradients, 2 runs (8 atoms): 16 s (1,728 k-points) and 45 s (3,920 k-points) on 16 vCPUs (AMD EPYC).", "r²SCAN single point (8 atoms, 768 k-points): 42 s on 4 vCPUs (AMD EPYC).", "Together these used 19 vCPU-minutes."]}}